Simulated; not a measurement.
{"formula": "Y4Ir2Au", "space_group": "R-3m", "property": "plasma frequency and Fermi velocity", "method": {"name": "r²SCAN", "program": "The DFT code and BoltzTraP2 26.3.1", "known_error": "In our tests on 28 metals, its plasma frequencies missed the measured ones by 13% in the median and were mostly too high, most of all in the magnets Fe and FeSn, at 1.7 and 2.6 times the measured."}, "notes": ["BoltzTraP2 interpolated the bands from 144 irreducible k-points. The sums over the Fermi surface are at 300 K, without spin–orbit coupling. The plasma frequency is Drude's, unscreened. All electrons are taken to have one mean free path λ, which isn't calculated. Correlations that make electrons heavier are left out."], "values": {"plasma_frequency_eV": 4.27, "rms_fermi_velocity_1e5_m_per_s": 5.61, "resistivity_times_mean_free_path_1e-16_ohm_m2": 15.7, "lowest_plasma_frequency_eV": 4.04, "highest_plasma_frequency_eV": 4.38, "resistivity_times_mean_free_path_along_best_axis_1e-16_ohm_m2": 15.0, "resistivity_times_mean_free_path_along_worst_axis_1e-16_ohm_m2": 17.2}, "structure": {"cell": {"a": 4.878, "c": 23.718}, "sites": [["Y", "6c", 0, 0, 0.1283], ["Y", "6c", 0, 0, 0.3787], ["Ir", "6c", 0, 0, 0.2499], ["Au", "3a", 0, 0, 0]], "relaxed_in": "r²SCAN", "starting_structure": "a calculated one from the Alexandria database"}, "ground_state": {"method": "r²SCAN", "program": "dft", "energy_above_hull_meV_per_atom": 34, "magnetic_order": "none"}, "notes_on_the_results": {"notes": ["The plasma frequency is 4.38 eV in the ab plane and 4.04 along c, with a root mean square of 4.27. On their own k-mesh, these sums have 0.51 states per eV and atom at the Fermi level.", "The resistivity times λ is 15.0 × 10⁻¹⁶ Ω m² in the ab plane and 17.2 along c, with a harmonic mean of 15.7."]}, "run_times": {"this_property": ["r²SCAN single point with band energies, 2 runs (7 atoms, 256 k-points): 14 s (bands at 58 k-points) and 17 s (bands at 144 k-points) on 4 vCPUs (AMD EPYC).", "r²SCAN single point with band energies (7 atoms, 256 k-points, bands at 320 k-points): 10 s on 16 vCPUs (AMD EPYC).", "BoltzTraP2, band interpolation and Boltzmann transport, 2 runs (7 atoms, 4 bands): 3 s (58 irreducible k-points) and 3 s (144 irreducible k-points) on 4 vCPUs (AMD EPYC).", "Together these used 5.1 vCPU-minutes."]}}